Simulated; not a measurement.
{"formula": "HfIr2Cu", "space_group": "P4/mmm", "property": "plasma frequency and Fermi velocity", "method": {"name": "r²SCAN", "program": "The DFT code and BoltzTraP2 26.3.1", "known_error": "In our tests on 28 metals, its plasma frequencies missed the measured ones by 13% in the median and were mostly too high, most of all in the magnets Fe and FeSn, at 1.7 and 2.6 times the measured."}, "notes": ["BoltzTraP2 interpolated the bands from 1950 irreducible k-points. The sums over the Fermi surface are at 300 K, without spin–orbit coupling. The plasma frequency is Drude's, unscreened. All electrons are taken to have one mean free path λ, which isn't calculated. Correlations that make electrons heavier are left out."], "structure": {"cell": {"a": 3.984, "c": 3.743}, "sites": [["Hf", "1a", 0, 0, 0], ["Ir", "2e", 0, 0.5, 0.5], ["Cu", "1c", 0.5, 0.5, 0]], "relaxed_in": "r²SCAN", "starting_structure": "a calculated one from the Alexandria database"}, "values": {"plasma_frequency_eV": 4.49, "rms_fermi_velocity_1e5_m_per_s": 3.51, "resistivity_times_mean_free_path_1e-16_ohm_m2": 10.7, "lowest_plasma_frequency_eV": 3.3, "highest_plasma_frequency_eV": 4.99, "resistivity_times_mean_free_path_along_best_axis_1e-16_ohm_m2": 8.7, "resistivity_times_mean_free_path_along_worst_axis_1e-16_ohm_m2": 19.9}, "ground_state": {"method": "r²SCAN", "program": "dft", "energy_above_hull_meV_per_atom": 51, "magnetic_order": "none"}, "notes_on_the_results": {"notes": ["The plasma frequency is 4.99 eV in the ab plane and 3.30 along c, with a root mean square of 4.49. On their own k-mesh, these sums have 0.93 states per eV and atom at the Fermi level.", "The resistivity times λ is 8.70 × 10⁻¹⁶ Ω m² in the ab plane and 19.9 along c, with a harmonic mean of 10.7."]}, "run_times": {"this_property": ["r²SCAN single point with band energies, 6 runs (4 atoms, 686 k-points): from 9 s (bands at 320 k-points) to 19 s (bands at 729 k-points) on 4 vCPUs (AMD EPYC), summing to 82 s.", "r²SCAN single point with band energies (4 atoms, 686 k-points, bands at 1,950 k-points): 9 s on 16 vCPUs (AMD EPYC).", "BoltzTraP2, band interpolation and Boltzmann transport, 4 runs (4 atoms): from 7 s (5 bands, 125 irreducible k-points) to 31 s (6 bands, 1,950 irreducible k-points) on 4 vCPUs (AMD EPYC), summing to 59 s.", "Together these used 12 vCPU-minutes."]}}